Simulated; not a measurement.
{"property": "XPS core-level shifts at a defect", "host": "zinc-blende GaP", "formula": "GaP", "space_group": "F-43m", "defect": "Rh on a site of Ga", "symbol": "Rh_Ga(+2)", "charge": 2, "series": ["Core-level shifts of the host's atoms around a guest on a site of Ga in zinc-blende GaP"], "method": "Every value is calculated by DFT, and not measured, in the plane-wave PAW program VASP 6.6.1. The cell has 216 sites, on a lattice from r²SCAN in our DFT code, with one mean-value k-point, a cutoff of 410 eV, a finer grid for the density than usual and the PAW files Ga_GW, P_GW and Rh_pv. The Ga that gets a hole has Ga_d_GW instead, whose d shell is in the valence, both with the hole and without, but not in the relaxation or the table of atoms. The start is the lowest state of this charge in an earlier search of many sites, shapes and spins, in r²SCAN and HSE06. Its relaxation is in the meta-GGA r²SCAN, as a closed shell. That state's bonds, charges and core levels are used to choose at most three atoms, within 5.5 Å of the defect. On that structure, r²SCAN, the screened hybrid HSE06 and the GGA PBEsol give each one's binding energy as the difference of two total energies (ΔSCF), without and with a whole core hole. Its electron leaves the cell, the valence electrons relax, and the atoms and the other core electrons are held. The hole has no spin, and there is no spin–orbit coupling. Such an energy holds a constant of the PAW file, so only its shift is given, from a reference in the same supercell. Our own code aligns each cell with the perfect one by its far atoms' core levels, and takes out the potential of a charged defect's images, as Kumagai and Oba's point charges (Phys. Rev. B 89, 195205) in the crystal's calculated static permittivity. Bader charges are from critic2, with the smooth valence density summed in the whole density's basins, so they can differ from all-electron ones. The warm-ups start from neutral atoms' density, which in a charged cell draws a harmless warning from VASP's mixer (BRMIX).", "definitions": "A positive shift is to a higher binding energy. It's that between two peaks of one sample, with one Fermi level, in the limit of few defects. A defect that moves the Fermi level also moves all the peaks together, which isn't counted. A charged defect's own potential is counted, with no screening by free carriers or by a nearby defect of the other sign. The initial-state part is from the Kohn–Sham core level in the ground state, and the screening part is the rest, which is negative where the electrons screen the hole better than at the reference. The final state is the one that an SCF with a closed shell reached, and there are no satellites, widths or intensities. Few atoms lie beside a dilute defect, so a shift doesn't show that its peak could be seen. A small v is a vacancy.", "lab_check": "This method missed its lab check, whose mark was a mean miss of 25%. On 36 shifts of a host's atom with one or two known bonds changed, r²SCAN's mean miss was 0.63 eV, or 56% of the measured shifts' mean size (59% in HSE06 and 52% in PBEsol). Of the 34 that were measured at 0.3 eV or more, it gave 33 the right sign and 1 almost no shift, but it gave the smaller shift of Si–H in silicon the wrong sign. All are lines of O, C, Si, Ge or As, so no metal's line was checked, and none was measured at a lone defect in a bulk crystal. They are of the same bond at a surface, at an interface or in a film, where its strain, screening and charge differ. Our shift was too large in 13 of the 14 where our defect was charged (mostly O–H), and too small in 15 of the 22 where it was neutral. On 6 shifts between two forms of a guest, mostly in heavily doped or implanted samples, r²SCAN's mean miss was 2.55 eV (89%), with every sign right. Most of that miss is from two shifts in SiO₂ between forms of opposite charge, which it made about 2.5 times too large.", "known_error": "In our tests in r²SCAN, a cell about twice as large moved 35 shifts at 16 charged defects by a mean 0.02 eV (1.5% of their mean size) and at most 0.08, and 12 shifts at 6 neutral ones by a mean 0.04 eV (6%) and at most 0.15, at a deep defect in silicon. A cutoff of 600 eV with harder PAW files for the light elements moved 20 shifts by a mean 0.01 eV (0.7%). Like atoms' core levels in the perfect cells differ by up to 0.04 eV, and mostly by under 0.01, so a shift of under 0.1 eV means little. Searching 47 defects again, with three times the random moves, found a state that was over 0.1 eV lower at 5 of their 154 stable charges (3%), all in oxides.", "notes": ["Rh's own line isn't given, as this defect is the reference for Rh's other forms in this crystal.", "With one k-point, atoms that should be alike beside a deep defect in silicon can differ in their places and shifts, and the most shifted of them is the one given. This host has shown the same error.", "In our tests on a few gas molecules, the frozen core of this PAW file for P made P 2p shifts about 8% larger than all-electron ΔSCF's in PySCF."], "lines": [{"line": "P 2p", "atom": "P2", "which": "the P whose bonds the defect changes most, or one of several such, which is on or near a site of its own, 2.3 Å from the nearest part of the defect", "neighbours_in_r²SCAN": "1 Rh at 2.27 Å and 3 Ga at 2.42 to 2.43 Å", "Bader_charge_in_r²SCAN_e": -0.48, "against": "the line of P in the perfect crystal", "note": "With the hole the lowest empty level lies only 0.04 eV in r²SCAN above the highest filled one, at this k-point, and the far atoms feel only part of the charge that they do of a hole in the perfect crystal (59% in r²SCAN and 66% in HSE06). So some charge may have fallen towards that hole, or another final state may lie close by, and this shift is less sure.", "shift_eV": {"r²SCAN": 0.92, "HSE06": 1.06}, "no_value": {"PBEsol": "With the core hole, the far atoms feel about half of the usual charge or less, by a rough test of ours. So unless a filled defect level is only polarised, the valence band may have given the defect much of an electron, leaving a hole spread over the cell, whose energy this cell can't give."}, "agreement_between_methods": "The two methods agree on the sign. They span 0.14 eV, or 14% of their mean size.", "parts_in_r²SCAN_eV": {"initial_state": 1.24, "screening": -0.32}, "alignment_and_images_included_in_r²SCAN_eV": 0.38, "reference_sites_in_r²SCAN": [{"neighbours": "4 Ga at 2.36 Å", "Bader_charge_e": -0.8}]}, {"line": "Ga 2p", "atom": "Ga6", "which": "of the Ga at and around the defect, the one with the largest initial-state shift, which is on or near a site of its own, 3.8 Å from the nearest part of the defect", "neighbours_in_r²SCAN": "4 P at 2.35 to 2.42 Å", "Bader_charge_in_r²SCAN_e": 0.78, "against": "the line of Ga in the perfect crystal", "shift_eV": {"r²SCAN": 0.46, "HSE06": 0.51, "PBEsol": 0.42}, "agreement_between_methods": "The three methods agree on the sign. They span 0.09 eV, or 19% of their mean size.", "parts_in_r²SCAN_eV": {"initial_state": 0.53, "screening": -0.07}, "alignment_and_images_included_in_r²SCAN_eV": 0.37, "reference_sites_in_r²SCAN": [{"neighbours": "4 P at 2.36 Å", "Bader_charge_e": 0.8}]}], "structure_in_r²SCAN": {"shape": "One Rh lies on a 4-fold site of Ga, with 4 P at 2.27 Å.", "largest_force_eV_per_Å": 0.01, "triplet_above_the_closed_shell_at_this_structure_and_k_point_eV": 0.57, "nearest_and_most_shifted_atoms": {"columns": "atom, x, y and z (Å from the defect's middle), Bader charge (e), and initial-state shift (eV; Ga 2p and P 2p) from its own site in the perfect crystal, or for one of the defect's own atoms from its reference. The initial-state shifts of Ga are rough here, with the d shell frozen, which has moved them by up to 0.6 eV, or more than their size", "rows": ["Rh1 0.000 0.000 0.000 -0.07 –", "P2 -1.307 1.308 -1.308 -0.48 +1.24", "P3 1.298 1.341 1.297 -0.51 +1.17", "P4 1.299 -1.297 -1.341 -0.51 +1.17", "P5 -1.340 -1.298 1.299 -0.51 +1.17", "Ga6 2.714 -2.713 0.021 +0.78 +0.57", "Ga7 2.713 -0.019 2.714 +0.78 +0.57", "Ga8 0.020 -2.713 2.714 +0.78 +0.57", "Ga9 -0.053 -2.719 -2.748 +0.78 +0.55", "Ga10 -2.749 -2.719 -0.052 +0.78 +0.55", "Ga11 -0.053 2.749 2.720 +0.78 +0.55", "Ga12 -2.749 0.053 2.720 +0.78 +0.55", "Ga13 2.720 0.054 -2.749 +0.78 +0.54", "Ga14 2.720 2.750 -0.052 +0.78 +0.54", "Ga15 0.029 2.739 -2.738 +0.78 +0.56", "Ga16 -2.739 -0.028 -2.738 +0.78 +0.56", "Ga17 -2.739 2.739 0.029 +0.78 +0.56"]}, "primitive_cell_Å": ["2.7260 -2.7260 0.0000", "-2.7260 0.0000 -2.7260", "2.7260 2.7260 0.0000"], "supercell_matrix": [[-3, -6, -3], [-3, 0, 3], [-3, 0, -3]], "nearest_image_Å": 16.4}, "run_times": ["r²SCAN relaxation in VASP, with core levels and a triplet's single point (216 atoms): 1,309 s on 16 vCPUs (Intel Xeon).", "r²SCAN relaxation of the perfect cell in VASP, with core levels (216 atoms): 505 s on 16 vCPUs (AMD EPYC).", "r²SCAN single point in VASP, and its Bader charges in critic2, 2 runs (216 atoms): 823 to 906 s each on 16 vCPUs (AMD EPYC, Intel Xeon).", "r²SCAN single points without a core hole and with each, in VASP, from a semilocal warm-up, 4 runs (216 atoms): 884 to 977 s each on 16 vCPUs (AMD EPYC, Intel Xeon).", "HSE06 single point without a core hole, in VASP, from a semilocal warm-up, 4 runs (216 atoms): 2,004 to 2,210 s each on 16 vCPUs (AMD EPYC, Intel Xeon).", "HSE06 single point with a core hole, in VASP, from a semilocal warm-up, 4 runs (216 atoms): 1,848 to 2,609 s each on 16 vCPUs (AMD EPYC).", "PBEsol single points without a core hole and with each, in VASP, from a semilocal warm-up, 4 runs (216 atoms): 366 to 654 s each on 16 vCPUs (AMD EPYC).", "PBEsol single point without a core hole, in VASP, from a semilocal warm-up (216 atoms): 176 s on 16 vCPUs (Intel Xeon)."]}